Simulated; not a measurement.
{"formula": "Ba2AlSbTe5", "space_group": "Cmc2_1", "property": "band gap under pressure", "method": {"name": "r²SCAN+rVV10, from cells of slightly less and more volume with the shape and atoms relaxed, at 0 K", "program": "dft", "known_error": "In our tests of r²SCAN on nine mostly stiff crystals without moments, the gap's dE/d ln V was on average 1.0 eV from the measured one and its dE/dP 7 meV per GPa, though a soft crystal's error per GPa can be many times that."}, "notes": ["The slopes leave out spin–orbit coupling, which can change them.", "The remaining notes are on the crystal's structure and ground state.", "The gap in r²SCAN+rVV10 is typically 20 to 30% too narrow, by our tests."], "caution": "Some of these results are doubtful; see the notes after them.", "structure": {"cell": {"a": 4.49, "b": 20.324, "c": 13.985}, "sites": [["Ba", "4a", 0, 0.1127, 0], ["Ba", "4a", 0, 0.1277, 0.3718], ["Al", "4a", 0, 0.4361, 0.2507], ["Sb", "4a", 0, 0.2118, 0.6608], ["Te", "4a", 0, 0.0452, 0.645], ["Te", "4a", 0, 0.2836, 0.0169], ["Te", "4a", 0, 0.3132, 0.3168], ["Te", "4a", 0, 0.3523, 0.684], ["Te", "4a", 0, 0.5022, 0.4087]], "relaxed_in": "r²SCAN+rVV10", "starting_structure": "a calculated one from the Alexandria database"}, "values": {"gap_slope_with_pressure_meV_per_GPa": -13.7, "gap_slope_with_log_volume_eV": 0.46, "least_direct_gap_slope_with_log_volume_eV": 0.3, "hydrostatic_bulk_modulus_GPa": 33.3}, "ground_state": {"method": "r²SCAN+rVV10", "program": "dft", "energy_above_hull_meV_per_atom": 20, "band_gap_eV": 1.22, "band_gap_with_spin_orbit_eV": 1.14, "magnetic_order": "none"}, "notes_on_the_results": {"notes": ["With 2% less and more volume (steps of 0.02 in ln V), and the shape and atoms relaxed, the pressure changes by +0.70 and −0.64 GPa, which is a bulk modulus of 33.3 GPa. Each 1% of volume changes a by 0.19%, b by 0.46% and c by 0.34%.", "The r²SCAN+rVV10 gap changes by −9 meV when squeezed and by +9 meV when stretched, so dE/d ln V is 0.46 eV and dE/dP is −13.7 meV per GPa.", "The least direct gap changes by −8 meV when squeezed and by +4 meV when stretched, so its dE/d ln V is 0.30 eV and its dE/dP is −9.0 meV per GPa. The two sides differ, so that slope is rough.", "A slope of under 1 eV in the volume is within the method's error, so even its sign is unsure.", "The remaining notes are on the crystal's structure and ground state.", "The crystal lies 20 meV per atom above another structure of this formula, one built by analogy with a form of Ba₂GaSbTe₅, in space group Pnma."]}, "run_times": {"this_property": ["r²SCAN+rVV10 relaxation in a fixed cell, 8 runs (18 atoms, 81 k-points): from 23 s (3 steps) to 2.2 min (7 steps) on 16 vCPUs, summing to 10 min.", "r²SCAN+rVV10 single point with band energies, 3 runs (18 atoms, 20 k-points, bands at 23 k-points): 18 to 37 s each on 16 vCPUs (Intel Xeon), summing to 78 s.", "Together these used 3.0 vCPU-hours."]}}